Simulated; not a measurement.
{"formula": "Ag5Au5Ga2", "space_group": "C2/m", "property": "Bader charges", "method": {"name": "r²SCAN, with Bader's analysis of the density", "program": "our DFT code", "known_error": "In our tests on over 100 crystals, our DFT code's and VASP's mean charges of an element differed by 0.01 e in the median, and by about 0.3 e at most, in perchlorates, where our DFT code's match a calculation with all the electrons."}, "notes": ["Sites are numbered by element in the order of the structure's list, and are given only where an element's atoms differ by 0.05 e or more.", "A Bader charge is not an oxidation state: in a salt it's usually smaller, and in an alloy it also counts how the atoms share the space.", "Our own script averages the atoms' charges, and gives any maximum of the density on a bond between two like atoms of a non-metal or metalloid to those atoms.", "Electrons between the atoms, as in an electride, count as an atom's unless the density has a maximum there.", "The values leave out spin–orbit coupling."], "structure": {"cell": {"a": 13.792, "b": 4.579, "c": 8.059, "beta": 124.97}, "sites": [["Ag", "2a", 0, 0, 0], ["Ag", "4i", 0.0874, 0, 0.7515], ["Ag", "4i", 0.1783, 0, 0.4982], ["Au", "2d", 0, 0.5, 0.5], ["Au", "4i", 0.2561, 0, 0.2077], ["Au", "4i", 0.4318, 0, 0.7545], ["Ga", "4i", 0.3397, 0, 0.9675]], "relaxed_in": "r²SCAN", "starting_structure": "a calculated one from the Alexandria database"}, "values": {"mean_charges_e": {"Ag": 0.17, "Au": -0.42, "Ga": 0.64}, "charges_of_unlike_sites_e": {"Au1": -0.22, "Au2": -0.52, "Au3": -0.43}, "mean_basin_volumes_Å3": {"Ag": 16.6, "Au": 19.9, "Ga": 12.9}}, "ground_state": {"method": "r²SCAN", "program": "our DFT code", "energy_above_hull_meV_per_atom": 44, "magnetic_order": "none"}, "run_times": {"this_property": ["Our DFT code, r²SCAN single point with Bader charges (12 atoms, 480 k-points): 22 s on 16 vCPUs (AMD EPYC)."]}}